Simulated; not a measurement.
{"formula": "Ag2SO4", "space_group": "Fddd", "property": "vacancy", "of": {"defect": "O vacancy", "charge": 0}, "method": {"name": "r²SCAN supercell, relaxed in a fixed cell", "program": "dft", "known_error": "In 25 pure metals the vacancy's energy was 0.3 eV from the measured one on average and up to 1.1 eV off, and O's in twelve oxides 0.8 eV and up to 1.9; no alloy or metallic compound was checked, and of magnetic compounds only two oxides, whose O vacancies were 0.3 and 0.9 eV too high."}, "notes": ["It is in a supercell of 84 atoms that repeats every 10.5 Å.", "In the compound the chemical potential of O is at most its element's, and wherever it is lower, the vacancy costs less by as much.", "Only the neutral defect was calculated, though in a crystal with a gap a charged one may cost less.", "The remaining notes are on the crystal's structure and ground state.", "r²SCAN puts Cu's and Ag's filled d levels too high, so such a compound's gap is typically 0.8 to 1.5 eV too narrow, and can close."], "caution": "The crystal's structure or ground state is in some doubt; see the notes after the results.", "values": {"formation_energy_with_its_atom_put_in_its_element_eV": 2.57, "the_same_with_no_atom_moved_eV": 3.01, "element_as": "O₂ molecules", "change_of_net_moment_muB": 0.0}, "structure": {"origin_choice": 2, "cell": {"a": 5.573, "b": 10.963, "c": 12.541}, "sites": [["Ag", "16f", 0.125, 0.4263, 0.125], ["S", "8a", 0.125, 0.125, 0.125], ["O", "32h", 0.0267, 0.2955, 0.4436]], "relaxed_in": "r²SCAN", "starting_structure": "a measured one from the Crystallography Open Database"}, "ground_state": {"method": "r²SCAN", "program": "dft", "energy_above_hull_meV_per_atom": 0, "magnetic_order": "none"}, "notes_on_the_results": {"notes": ["Relaxing moves the nearest atom, S, by 0.15 Å inwards. The distances that shorten by 0.4 Å or more, to under 3.6 Å, are 1 Ag–S from 3.48 to 2.46 Å, 1 Ag–Ag from 3.79 to 2.95 Å, 1 Ag–Ag from 4.39 to 3.36 Å, 1 Ag–O from 3.72 to 3.23 Å, 1 Ag–O from 4.28 to 3.41 Å, 1 Ag–O from 4.59 to 3.41 Å and 1 more, which may include new bonds. One further Ag atom moves by 1.1 Å.", "The crystal's gap in r²SCAN is 1.69 eV, and the vacancy leaves no level deep in it, and no free electrons or holes. Its filled levels lie in the valence band or near it, so any electrons that it frees lie that low, which doesn't rule out a deep donor.", "A learned potential (PET-OMat) gave DFT its first guess. It also pushed the atoms around this vacancy to look for other minima, and the lowest that it reached in that way led DFT to the same energy as another starting structure. From the undistorted crystal, DFT reached the same energy.", "The remaining notes are on the crystal's structure and ground state.", "Its cell's b ends 7% longer than in the measured structure from which it began, which is beyond the usual error."]}, "run_times": {"this_property": ["The learned potential PET-OMat, relaxations of a supercell with a vacancy (83 atoms, 1 defect position): 4.3 min on 16 vCPUs (AMD EPYC).", "r²SCAN relaxation in a fixed cell, 4 runs (8 k-points): from 48 s (84 atoms, 6 steps) to 71 s (83 atoms, 9 steps) on 16 vCPUs (AMD EPYC), summing to 4.0 min.", "r²SCAN single point, 8 runs (83 atoms): from 21 s (8 k-points) to 56 s (8 k-points, spin-polarised) on 16 vCPUs (AMD EPYC), summing to 6.2 min.", "r²SCAN single point, 2 runs (14 atoms): 8 s (96 k-points) and 8 s (48 k-points) on 4 vCPUs (AMD EPYC).", "Together these used 3.9 vCPU-hours.", "Its runs, timed or not, include those on the perfect crystal, but not any shared ones behind its element's energy."]}}